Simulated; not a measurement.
{"formula": "RbLi2SbI6", "space_group": "R-3", "property": "spin–orbit splittings at the band edges", "method": {"name": "r²SCAN with spin–orbit coupling", "program": "dft", "known_error": "In our tests on 11 semiconductors with no atom heavier than tellurium, r²SCAN's split-off energies were typically 5% under the measured ones (in Carrier and Wei, arXiv:cond-mat/0403409), while its gaps are usually too narrow, and its spin splittings have had only one test against measurement (Sakano et al., arXiv:1205.3005)."}, "notes": ["The bands, and so the gap, were made self-consistent with spin–orbit coupling, with no atom moved.", "The crystal has an inversion, which with time reversal keeps every level twofold, so no band's spins are split.", "Coordinates of k are in the reciprocal axes of the conventional cell.", "The remaining notes are on the crystal's structure and ground state.", "The gap of a halide in r²SCAN+rVV10 is typically 25 to 35% too narrow, by our tests.", "With spin–orbit coupling a gap in r²SCAN+rVV10 is usually too narrow, so it needn't be nearer the real one than the gap without."], "structure": {"cell": {"a": 7.439, "c": 25.842}, "sites": [["Rb", "3a", 0, 0, 0], ["Li", "6c", 0, 0, 0.1669], ["Sb", "3b", 0, 0, 0.5], ["I", "18f", -0.002, 0.3252, 0.7673]], "relaxed_in": "r²SCAN+rVV10", "starting_structure": "a calculated one from the Alexandria database"}, "values": {"r²SCAN_gap_without_the_coupling_eV": 2.91, "r²SCAN_gap_with_the_coupling_eV": 2.58, "valence_top_at": "near k = (0.17, 0.08, 0.58)", "conduction_bottom_at": "zone-boundary point k = (0, 0, 1.5)", "valence_spin_splitting_meV": 0, "valence_spin_splitting_coefficient_α_eV_Å": 0, "conduction_split_off_energy_eV": 0.38, "conduction_spin_splitting_meV": 0, "conduction_spin_splitting_coefficient_α_eV_Å": 0}, "ground_state": {"method": "r²SCAN+rVV10", "program": "dft", "energy_above_hull_meV_per_atom": 33, "magnetic_order": "none"}, "notes_on_the_results": {"notes": ["Without the coupling, the conduction edge at the zone-boundary point k = (0.5, 0, 0.5) has three levels within 244 meV. With it, the second pair of levels there lies 357 meV higher than the first, and the third 490 meV higher. That fits one threefold level which the crystal field has split, with a split-off energy of 384 meV, though the levels' orbitals weren't examined.", "Without the coupling, the valence edge isn't a threefold level that lies clear of the other bands, so it gets no split-off energy."]}, "run_times": {"this_property": ["r²SCAN single point, 2 runs (10 atoms): 9 s (25 k-points) and 11 s (100 k-points) on 4 vCPUs (Intel Xeon).", "r²SCAN single point with band energies, 2 runs (10 atoms, 25 k-points): 16 s (bands at 15 k-points) and 30 s (bands at 51 k-points) on 4 vCPUs (Intel Xeon).", "r²SCAN single point with band energies (10 atoms, 25 k-points, bands at 55 k-points): 8 s on 16 vCPUs (Intel Xeon).", "r²SCAN+SOC single point with band energies (10 atoms, 25 k-points, with a search for the band edges over many further k-points): 12 s on 16 vCPUs (Intel Xeon).", "Together these used 9.7 vCPU-minutes."]}}